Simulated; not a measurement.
{"formula": "YPtSb", "space_group": "F-43m", "property": "self-trapping of a carrier as a small polaron", "of": {"carrier": "hole"}, "method": {"name": "r²SCAN supercell at one k-point, searched from several distortions in PBEsol, with the carrier's self-interaction avoided by taking its energy from an orbital of the distorted, neutral cell and its forces from a run with a twentieth of it", "program": "VASP 6.6.1, with our DFT code for the permittivities", "known_error": "In 34 cases in oxides and halides, of which only three were free holes, it agreed with measurement on whether a carrier traps itself."}, "notes": ["A starting distortion around a single atom was calculated for Y, Pt and Sb. Much of the valence-band top lies on Pt.", "The values leave out spin–orbit coupling.", "The remaining notes are on the crystal's structure and ground state.", "The ground state's two gaps alone don't show whether spin–orbit coupling has inverted the bands.", "With spin–orbit coupling a gap in r²SCAN is usually too narrow, unless the bands are inverted, so it needn't be nearer the real one than the gap without."], "caution": "The crystal's structure or ground state is in some doubt; see the notes after the results.", "structure": {"cell": {"a": 6.585}, "sites": [["Y", "4a", 0, 0, 0], ["Pt", "4c", 0.25, 0.25, 0.25], ["Sb", "4b", 0.5, 0.5, 0.5]], "relaxed_in": "r²SCAN", "starting_structure": "a measured one from the Crystallography Open Database"}, "values": {"trapping_energy_eV": 0.0}, "ground_state": {"method": "r²SCAN", "program": "our DFT code", "energy_above_hull_meV_per_atom": 0, "magnetic_order": "none"}, "notes_on_the_results": {"notes": ["The supercell has 48 atoms, and its images lie 11.4 Å apart. In that cell, at one mean-value k-point, away from Γ, VASP relaxed three starting distortions with PBEsol, in which none bound the hole, and then the likeliest of them with r²SCAN. In r²SCAN, at that k-point, the undistorted cell's highest filled orbital is 44% on Y, 37% on Pt and 19% on Sb, counting only what lies within spheres about the atoms.", "No self-trapped hole was found. From the likeliest starting structure it spread too far to count as localised in both functionals, even when the forces that it exerts on the atoms were artificially increased. So the trapping energy is given as 0. A large polaron, wider than the cell, isn't ruled out.", "The remaining notes are on the crystal's structure and ground state.", "Without spin–orbit coupling, a narrow gap in r²SCAN of a compound of Sb, Te, Hg or Tl can be too wide as well as too narrow."]}, "run_times": {"this_property": ["Our DFT code, r²SCAN single point (3 atoms, 5×5×5 k-mesh): 6 s on 4 vCPUs (AMD EPYC).", "Our DFT code, r²SCAN DFPT Γ-point phonons, permittivity and Born charges with their ground state (3 atoms, 8×8×8 k-mesh, further k-points of its own for the field's response): 38 s on 4 vCPUs (AMD EPYC)."]}}